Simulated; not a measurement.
{"formula": "CuAuGa2O4", "space_group": "P-6m2", "property": "point defect", "of": {"defect": "Au on Cu's site"}, "method": {"name": "r²SCAN supercell at one k-point, searched from several starting structures in PBEsol, corrected for its size, and set against HSE06's band edges", "program": "VASP 6.6.1, with our DFT code for the band edges and the permittivity, and pydefect 0.10.1 for the correction"}, "notes": ["Charges from +2 to −2 were calculated, in a supercell of 96 atoms whose images lie 10.3 Å apart. There, at one mean-value k-point, away from Γ, VASP relaxed twelve defect structures with PBEsol, and then, with r²SCAN, the best at each charge that the defect held. A relaxation stops, often at its first step in the second functional, once it is predicted to gain under 4 meV more in the first or 8 meV in the second, and that gain is counted. One that runs out of steps may have up to 50 meV left. The size correction (after Kumagai and Oba) uses a static permittivity of 8.1 to 12.3 by axis.", "Where Au has a partly filled d or f shell, its levels are less sure, since r²SCAN misplaces such a shell.", "An electron that might trap itself beside it wasn't sought. Only the nearest neighbours are listed, so longer bonds may be left out.", "The remaining notes are on the crystal's structure and ground state.", "r²SCAN binds monovalent Cu in oxides too weakly against divalent Cu and the metal, by about 0.1 eV for each Cu atom in our test against measurement. So it makes Cu₂O unstable against CuO and Cu, though the real one is stable.", "r²SCAN puts Cu's and Ag's filled d levels too high, so such a compound's gap is typically 0.8 to 1.5 eV too narrow, and can close."], "caution": "Some of these results are doubtful; see the notes after them.", "structure": {"cell": {"a": 2.986, "c": 11.879}, "sites": [["Cu", "1a", 0, 0, 0], ["Au", "1d", "1/3", "2/3", 0.5], ["Ga", "2i", "2/3", "1/3", 0.2402], ["O", "2g", 0, 0, 0.1556], ["O", "2h", "1/3", "2/3", 0.3236]], "relaxed_in": "r²SCAN", "starting_structure": "a calculated one from the Open Quantum Materials Database"}, "values": {"host_band_gap_eV": 1.49, "stable_charges": [0], "transition_levels": [], "formation_energy_with_fermi_level_at_valence_band_top_eV": {"0": 0.31}, "formation_energy_with_fermi_level_in_mid_gap_eV": 0.31, "growth_for_these_energies": {"favours_the_defect": "most", "chemical_potentials_from_elements_at_0_K_eV": {"Au": 0.0, "Cu": -0.44}, "in_equilibrium_with": ["the phases into which the crystal would decompose, in its place", "elemental Au", "O₂ gas at 1000 K and 1 bar", "solid CuO from the Materials Project"]}, "opposite_growth": {"chemical_potentials_from_elements_at_0_K_eV": {"Au": 0.0, "Cu": -0.14}, "in_equilibrium_with": ["the phases into which the crystal would decompose, in its place", "elemental Au", "solid CuAu₂ from Alexandria"], "adds_to_formation_energy_eV": 0.3}}, "ground_state": {"method": "r²SCAN", "program": "our DFT code", "energy_above_hull_meV_per_atom": 77, "magnetic_order": "none"}, "notes_on_the_results": {"notes": ["Aligned by the mean electrostatic potential, HSE06's valence-band top lies 0.51 eV below r²SCAN's, and its conduction-band bottom 0.31 eV above r²SCAN's, whose gap is 0.67 eV with the supercell's settings. These values leave out spin–orbit coupling, which narrows the ground state's gap by 0.09 eV. Unless it is said below, a deep level stays put while those edges move, so its depth changes by that edge's shift.", "The defect is neutral at every Fermi level, with no level in the gap.", "At a charge of 0, it has 2 O at 1.98 Å, where Cu had 2 O at 1.85 Å.", "These energies put the crystal 77 meV per atom above its competing phases of other formulas, so it is taken as level with them, which narrows the chemical potentials' range or fixes them.", "O₂ is taken as no richer than at 1000 K and 1 bar, and all else is at 0 K. No growth is in equilibrium with so unstable a crystal. Its own atoms' chemical potentials are on average 0.08 eV higher than those that are used, and one element's may be many times that, which would shift the formation energies, but not the levels."], "on_the_method": {"known_error": "This sort of defect wasn't checked systematically, but donors' levels deeper than 0.1 eV were 0.4 eV from measured ones on average, and anion vacancies' 0.6 eV; formation energies were 0.5 eV off for Schottky and Frenkel pairs, nearly all in halides, and a like calculation of neutral oxygen vacancies was 0.8 eV off."}}, "run_times": {"this_property": ["Our DFT code, r²SCAN single point (8 atoms, 128 k-points): 10 s on 4 vCPUs (Intel Xeon).", "Our DFT code, HSE06 single point with band energies (8 atoms, 243 k-points, bands at 2 k-points): 48 s on 16 vCPUs (Intel Xeon).", "Our DFT code, r²SCAN single point with band energies (8 atoms, 300 k-points, bands at 4 k-points): 9 s on 4 vCPUs (Intel Xeon).", "Our DFT code, r²SCAN DFPT Γ-point phonons, permittivity and Born charges with their ground state (8 atoms, 243 k-points, further k-points of its own for the field's response): 52 s on 16 vCPUs (Intel Xeon).", "pydefect, finite-size charge corrections, 10 runs: 2 to 4 s each on 4 vCPUs (Intel Xeon), summing to 25 s.", "Its runs, timed or not, include those on the perfect crystal, and any on an element, but not those behind its hull of competing phases."]}}